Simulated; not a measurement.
{"formula": "KCo2SbCl8", "space_group": "R-3", "property": "refractive index and optical absorption", "method": {"name": "r²SCAN+U+rVV10 by independent particles, moved to HSE06's gap, without excitons, local fields, phonons or spin–orbit coupling", "program": "dft", "known_error": "We have no test on magnets, and in our tests on 54 other crystals with direct gaps over 1.2 eV, it missed the refractive index measured below the gap by 3% on average."}, "notes": ["In a magnet one shift for all transitions is crude, and those within an ion's own shell, which colour many such crystals, are missing. If p, d or f levels of Sb form a band edge, spin–orbit coupling mixes them, which can brighten a weak or forbidden transition, though not one that parity forbids.", "Spin–orbit coupling, which is left out, narrows the band gap by an estimated 0.08 eV, and may move the onsets by as much.", "The onsets share the error of HSE06's gap. In our tests on 44 magnetic insulators of 3d metals, HSE06 missed the measured gap, mostly an edge of absorption, by 0.7 eV on average, and was usually too wide.", "Coordinates of k are in the reciprocal axes of the conventional cell.", "The remaining notes are on the crystal's structure and ground state.", "In our tests on five chlorides and bromides, the gap in r²SCAN with a U was up to 1.5 eV too narrow.", "r²SCAN+U+rVV10 can choose the wrong magnetic order, or give one to a crystal that really has none."], "structure": {"cell": {"a": 6.327, "c": 26.987}, "sites": [["K", "3a", 0, 0, 0], ["Co", "6c", 0, 0, 0.2513], ["Sb", "3b", 0, 0, 0.5], ["Cl", "6c", 0, 0, 0.3327], ["Cl", "18f", 0.0003, 0.3142, 0.8903]], "relaxed_in": "r²SCAN+U+rVV10 (U = 2.3 eV on Co)", "starting_structure": "a calculated one from the Alexandria database"}, "values": {"refractive_index_at_long_wavelengths": 1.93, "electronic_permittivity": 3.72, "refractive_index_at_589_nm": 2.0, "refractive_index_at_589_nm_by_polarisation": {"across c": 1.99, "along c": 2.02}, "birefringence_at_long_wavelengths": 0.02, "birefringence_at_589_nm": 0.024, "abbe_number": 17, "onset_of_direct_absorption_at_1_per_μm_eV": 3.81, "onset_above_band_gap_eV": 0.03, "onset_of_direct_absorption_at_10_per_μm_eV": 3.81, "direct_absorption_at_589_nm_per_μm": 0, "efficiency_of_an_ideal_solar_cell_0.5_μm_thick_by_direct_absorption_percent": 0.2}, "ground_state": {"method": "r²SCAN+U+rVV10", "program": "dft", "energy_above_hull_meV_per_atom": 91, "magnetic_order": "antiferromagnetic"}, "notes_on_the_results": {"notes": ["Every transition is moved up by 0.87 eV, which makes the least direct gap 3.81 eV, as in HSE06. The band gap in HSE06 is 3.78 eV, and without phonons nothing is absorbed between the two.", "The transition across r²SCAN+U+rVV10's least direct gap, at the zone-boundary point k = (0, 0.5, 1), is weak: its Kane energy 2|p|²/m is 0.20 eV, as a mean over polarisations (0.29 across c and 0.03 along c). No transition at that point up to 3.0 eV higher has a mean Kane energy of 1 eV. But absorption is strong just above that gap, so the transition across the least direct gap doesn't describe the edge.", "The polarisations' onsets lie close together: their spread, from where one reaches 1 per μm to where all do, is 0.01 eV.", "Up to 11 eV, the mean ε₂, smoothed by 0.1 eV, has 5 peaks, of which the lowest in energy and the most prominent are 2.5 at 4.2 eV, 5.0 at 5.0 eV, 3.5 at 6.8 eV and 2.7 at 7.5 eV."]}, "run_times": {"this_property": ["HSE06 single point with band energies (12 atoms, 25 k-points, bands at 4 k-points, spin-polarised): 72 s on 16 vCPUs (Intel Xeon).", "r²SCAN+U+rVV10 single point with independent-particle optics (12 atoms, 196 k-points, 124 bands, k·p interpolation between the k-points, spin-polarised): 69 s on 16 vCPUs (Intel Xeon).", "r²SCAN+U+rVV10 single point with independent-particle optics (12 atoms, 196 k-points, 1 k-point for the optics, 35 empty bands, spin-polarised): 76 s on 16 vCPUs (Intel Xeon).", "Together these used 58 vCPU-minutes."]}}